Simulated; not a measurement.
{"formula": "NaBr", "space_group": "Fm-3m", "property": "the optical frequencies, with the atoms that move in each", "method": {"name": "lattice dynamics at Γ, starting from the crystal as relaxed in r²SCAN+rVV10", "program": "our DFT code", "run_in": "r²SCAN+rVV10", "as_run": ["Our DFT code calculated the vibrations at Γ from displacements in r²SCAN+rVV10, for the relaxed crystal."], "in_general": "The harmonic frequencies at the zone centre of the primitive cell are calculated in the ground state's own method and magnetic order, for a metal or an insulator. They leave out the longitudinal shift, anharmonicity and the rest of the zone, so they can't show that a crystal is stable. Against 15 or more crystals' measurements, r²SCAN's and HSE06's highest frequency was typically 2 or 3% off, more if soft. Our DFT code gives the force constants, or VASP the forces on displaced atoms, from which our own scripts take them. The scripts impose the crystal's symmetry and the acoustic sum rule, and find the modes."}, "notes": ["Our DFT code calculated the vibrations at Γ from displacements in r²SCAN+rVV10, for the relaxed crystal."], "values": {"lowest_optical_vibration_at_Γ_in_cm⁻¹": 149, "highest_vibration_at_Γ_without_the_longitudinal_shift_in_cm⁻¹": 149}, "structure": {"cell": {"a": 5.897}, "sites": [["Na", "4a", 0, 0, 0], ["Br", "4b", 0.5, 0.5, 0.5]], "relaxed_in": "r²SCAN+rVV10", "starting_structure": "a measured one from the Crystallography Open Database"}, "notes_on_the_results": {"notes": ["Optical vibrations at Γ in cm⁻¹: 149 (×3). Its kinetic energy is 78% Na and 22% Br. In a polar crystal these are the transverse frequencies.", "Each element's frequency in cm⁻¹, if one of its atoms moved in every primitive cell, all in step, with the other atoms held, as a root mean square over sites and directions: Na 131 and Br 70. The root mean square of all the frequencies at Γ, with the three acoustic ones as zero, is 105 cm⁻¹."]}, "run_times": {"this_calculation": ["Our DFT code, r²SCAN+rVV10 finite-difference Γ-point phonons with their ground state (2 atoms, 6×6×6 k-mesh): 24 s on 4 vCPUs (Intel Xeon)."]}}